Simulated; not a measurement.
{"formula": "CaNi4GeP2", "space_group": "P4/mmm", "property": "orbital make-up of the electronic states", "method": {"name": "r²SCAN, with Löwdin's projections of the states", "program": "our DFT code", "known_error": "In our tests on 61 crystals, our DFT code and VASP agreed within 0.05 eV on a centre and 1 point on a share nine times in ten, but another choice of orbitals often changes a share by 10 to 60% of itself, and typically moves a centre by 0.1 eV, or by 0.3 for an early metal's d and 0.7 for a metal's p."}, "notes": ["Our DFT code projects the states on free atoms' orbitals, made orthogonal by Löwdin's method, and our own script averages over energy, so counts and shares are approximate.", "A shell's centre is the mean energy of the middle 80% of its filled states, over all its element's atoms, and its marks are the means around their 10% and 90% points. Its count includes its share of the bonds, so a formally empty shell has one too.", "Energies are from the Fermi level, and states are counted down to −12 eV, or −17 for Ge 4s, Ge 4p and P 3p. A shell may have gaps between its marks, so its centre is a mean and needn't be a level. Weight in a distant band can pull a mark far out, and the centre too.", "Densities of states are of both spins, and are converged to about 5%, except beside narrow peaks and in dips. Those at the Fermi level are averaged over about 0.1 eV, so beside a steep edge they take in its tail.", "The rest of the states lies in shells that aren't named, such as most elements' outer s, or in no orbital, as between the atoms. Most metals' empty p shells aren't projected on, so their neighbours' counts and shares take in part of that weight.", "The empty d shell of Ca is projected on for the shares, and not for the counts.", "The d shell of Ca is wide enough to take in part of the neighbours' states, so its weight at the Fermi level can be too high."], "values": {"filled_shells": {"Ni 3d": {"electrons_per_atom": 8.9, "centre_eV": -2.26, "lower_mark_eV": -4.1, "upper_mark_eV": -0.9}, "Ge 4s": {"electrons_per_atom": 1.5, "centre_eV": -9.82, "lower_mark_eV": -10.9, "upper_mark_eV": -5.0}, "Ge 4p": {"electrons_per_atom": 3.2, "centre_eV": -4.23, "lower_mark_eV": -6.3, "upper_mark_eV": -1.9}, "P 3p": {"electrons_per_atom": 4.0, "centre_eV": -4.82, "lower_mark_eV": -7.1, "upper_mark_eV": -1.4}}, "states_at_the_fermi_level_per_eV_per_atom": 0.55, "mean_states_per_eV_per_atom_in_ranges_from_the_fermi_level": {"−1.5 to 0 eV": 0.72, "−0.3 to 0 eV": 0.69, "0 to 0.3 eV": 0.5, "0 to 1.5 eV": 0.36}, "shares_at_the_fermi_level_percent": {"Ni 3d": 63, "P 3p": 13, "Ge 4p": 10, "Ca 3d": 5, "Ge 4s": 1, "the rest": 8}, "states_at_the_fermi_level_per_eV_per_atom_of_its_element": {"Ca 3d": 0.22, "Ni 3d": 0.69, "Ge 4s": 0.027, "Ge 4p": 0.43, "P 3p": 0.29}}, "structure": {"cell": {"a": 3.888, "c": 7.276}, "sites": [["Ca", "1a", 0, 0, 0], ["Ni", "4i", 0, 0.5, 0.3128], ["Ge", "1b", 0, 0, 0.5], ["P", "2h", 0.5, 0.5, 0.161]], "relaxed_in": "r²SCAN", "starting_structure": "a calculated one from the Alexandria database"}, "ground_state": {"method": "r²SCAN", "program": "our DFT code", "energy_above_hull_meV_per_atom": 57, "magnetic_order": "none"}, "notes_on_the_results": {"notes": ["Within 1.5 eV of the Fermi level the density of states, per eV and atom and averaged over about 0.1 eV, is highest (1.82) at the lower end of that range. Within 1.5 eV of the Fermi level it is lowest (0.25) at the upper end of that range."]}, "run_times": {"this_property": ["Our DFT code, r²SCAN single point with density of states, 2 runs (8 atoms, 405 k-points, 2,601-point k-mesh for the density of states): 38 to 40 s each on 4 vCPUs (AMD EPYC).", "Of these, the runs added for the analysis of the shells (methods run: r²SCAN) used 2.5 vCPU-minutes.", "Of these, the runs added for the analysis of the Fermi level (methods run: r²SCAN) used 2.7 vCPU-minutes.", "A calculation may also rest on runs that weren't added for it."]}}